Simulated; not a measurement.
{"material": "amorphous LaYO₃ on monolayer WS₂", "family": "amorphous insulators on monolayer channels", "design": {"channel": "WS2", "host": "Y", "guest": "La", "share": 0.5, "nitrogen": 0}, "what": "one cell of amorphous LaYO₃", "formula": "La19Y19O57", "method": "Quenched from the melt with the learned potential PET-MAD, which also gave the vibrations, and relaxed with its cell in r²SCAN (our DFT code). The gap with vibrations is from one snapshot, so its difference from the gap at rest is noisy. A gap is at Γ. It passes over one filled level for every 20 anions, and up to as many empty ones that are spread over fewer than ten atoms. The optical permittivity is from r²SCAN in VASP.", "check_against_measurements": {"summary": "This method failed its check, against 20 barriers for holes by photoemission on MoS₂ and WS₂ of one or more layers. A change of insulator was 1.31 eV off (root mean square), where 0.5 was allowed and predicting no change gives 1.28. The values were 1.0 eV off, and the worst, one each of TiO₂ and ZnO, 2.5 eV. Three changes of channel on silica were 0.95 eV off, against 0.57. Six conduction edges by internal photoemission were from 0.4 eV too low to 1.4 eV too high. These figures are from before hydrogen was tethered to the anions in the melt. The channel's gap, which the barrier for electrons subtracts, is unchecked, as are the density, the permittivity and the bonds.", "properties": {}}, "caveats": ["By our own rule, a cell is partly crystallised if its cations' strongest Bragg peak is over half a perfect crystal's. Glassy ones have 0.15 to 0.4 of it, and some lie between.", "The hybrid's gaps of these glasses can miss those of real films by about 2 eV either way. Silica's is 9.9 eV against a measured 8.9 (Afanas'ev and Stesmans, 2000)."], "quench_ps": 13.8, "partly_crystallised": false, "density_g_cm3": 5.398, "optical_permittivity_zz": 3.916, "gap_ev": {"r2scan": 3.719, "hse06": 4.714, "dielectric_dependent_pbe0": 5.492, "dielectric_dependent_pbe0_with_vibrations": 5.216}, "cations": {"La": {"anions_around": 6.053, "median_bond_angstrom": 2.45}, "Y": {"anions_around": 5.842, "median_bond_angstrom": 2.26}}, "largest_force_left_ev_angstrom": 0.018, "structure_from_learned_potential": {"lattice_angstrom": [[11.693, 0.0, 0.0], [0.0, 11.693, 0.0], [0.0, 0.0, 11.693]], "sites_fractional": [["O", 0.6069, 0.1518, 0.2574], ["La", 0.2279, 0.2267, 0.0388], ["Y", 0.474, 0.2955, 0.2506], ["O", 0.1422, 0.044, 0.0057], ["Y", 0.2707, 0.0574, 0.3202], ["Y", 0.019, 0.7301, 0.005], ["O", 0.3167, 0.4898, 0.4459], ["O", 0.7695, 0.4341, 0.5648], ["La", 0.5005, 0.7901, 0.398], ["O", 0.4839, 0.901, 0.5745], ["La", 0.1882, 0.6196, 0.5332], ["Y", 0.2363, 0.7403, 0.2506], ["Y", 0.8109, 0.0509, 0.6657], ["O", 0.5762, 0.2929, 0.5416], ["O", 0.8968, 0.861, 0.0507], ["La", 0.7313, 0.2933, 0.4211], ["O", 0.9087, 0.8868, 0.288], ["La", 0.2862, 0.2995, 0.7138], ["Y", 0.2836, 0.9239, 0.0413], ["O", 0.1613, 0.9111, 0.2367], ["O", 0.8526, 0.0979, 0.9993], ["O", 0.1807, 0.0003, 0.4803], ["O", 0.8115, 0.6316, 0.3087], ["O", 0.4375, 0.984, 0.367], ["La", 0.2526, 0.6489, 0.8301], ["O", 0.9111, 0.9208, 0.7759], ["Y", 0.7706, 0.7893, 0.1881], ["Y", 0.0536, 0.1431, 0.5161], ["La", 0.6736, 0.3399, 0.7243], ["O", 0.3558, 0.0774, 0.1438], ["O", 0.659, 0.8861, 0.319], ["Y", 0.9547, 0.7559, 0.6926], ["O", 0.1577, 0.2961, 0.5528], ["La", 0.9459, 0.2459, 0.8815], ["La", 0.775, 0.619, 0.5038], ["O", 0.9876, 0.6558, 0.8401], ["La", 0.9838, 0.4119, 0.6188], ["O", 0.3954, 0.2231, 0.8992], ["O", 0.6594, 0.4483, 0.8983], ["La", 0.4729, 0.4192, 0.9383], ["O", 0.3043, 0.7627, 0.4276], ["O", 0.8779, 0.4079, 0.788], ["O", 0.5775, 0.6578, 0.5316], ["O", 0.983, 0.1417, 0.6949], ["Y", 0.7884, 0.0065, 0.3746], ["Y", 0.5157, 0.7542, 0.0239], ["O", 0.9218, 0.9841, 0.5096], ["O", 0.3918, 0.821, 0.1676], ["O", 0.4141, 0.1515, 0.6576], ["O", 0.3734, 0.2141, 0.3928], ["O", 0.5772, 0.3482, 0.1012], ["Y", 0.051, 0.8718, 0.4175], ["O", 0.1456, 0.2339, 0.8476], ["Y", 0.9775, 0.2841, 0.2613], ["La", 0.7955, 0.5875, 0.8796], ["O", 0.6316, 0.9683, 0.7602], ["O", 0.8068, 0.3595, 0.2242], ["O", 0.1219, 0.1777, 0.3222], ["O", 0.1226, 0.6496, 0.1333], ["O", 0.6078, 0.6859, 0.1714], ["O", 0.3421, 0.7191, 0.6798], ["O", 0.9245, 0.2688, 0.4611], ["O", 0.8659, 0.617, 0.0774], ["La", 0.5689, 0.7777, 0.7085], ["Y", 0.9883, 0.5849, 0.249], ["O", 0.4343, 0.907, 0.9356], ["La", 0.7545, 0.9344, 0.9181], ["La", 0.6838, 0.511, 0.1827], ["La", 0.9873, 0.0185, 0.1374], ["O", 0.8552, 0.1286, 0.2504], ["La", 0.4888, 0.4709, 0.528], ["O", 0.0245, 0.2537, 0.0809], ["O", 0.9696, 0.6003, 0.5684], ["O", 0.4087, 0.6113, 0.9506], ["Y", 0.2937, 0.8861, 0.5935], ["O", 0.7709, 0.7116, 0.6831], ["O", 0.6492, 0.9156, 0.0847], ["Y", 0.5224, 0.9911, 0.2001], ["O", 0.7014, 0.099, 0.5136], ["O", 0.3075, 0.3421, 0.1873], ["O", 0.4628, 0.4193, 0.7324], ["Y", 0.227, 0.3438, 0.3714], ["O", 0.1832, 0.5016, 0.7043], ["O", 0.1122, 0.8046, 0.6021], ["La", 0.7311, 0.2107, 0.1103], ["O", 0.76, 0.1838, 0.7881], ["O", 0.2792, 0.9847, 0.7533], ["La", 0.1019, 0.0085, 0.8126], ["O", 0.6581, 0.7401, 0.8988], ["O", 0.0669, 0.4362, 0.3212], ["Y", 0.4489, 0.0546, 0.8104], ["O", 0.0858, 0.6952, 0.364], ["O", 0.581, 0.4297, 0.3409], ["Y", 0.5037, 0.11, 0.5065], ["O", 0.1694, 0.8157, 0.9277]]}, "structure_after_r2scan": {"lattice_angstrom": [[11.562, 0.432, -0.17], [0.432, 11.77, -0.212], [-0.17, -0.212, 11.867]], "sites_fractional": [["O", 0.5933, 0.1516, 0.2092], ["La", 0.2086, 0.2425, 0.0403], ["Y", 0.4517, 0.2843, 0.2537], ["O", 0.1347, 0.0558, 0.9765], ["Y", 0.2703, 0.0632, 0.3227], ["Y", 0.0324, 0.713, 0.9933], ["O", 0.3101, 0.4855, 0.4592], ["O", 0.712, 0.4476, 0.5755], ["La", 0.5118, 0.8087, 0.3819], ["O", 0.4906, 0.9093, 0.5558], ["La", 0.1844, 0.6262, 0.5262], ["Y", 0.2502, 0.7368, 0.2454], ["Y", 0.8317, 0.0437, 0.644], ["O", 0.5505, 0.2787, 0.5772], ["O", 0.909, 0.8572, 0.0316], ["La", 0.7093, 0.2851, 0.4464], ["O", 0.9152, 0.895, 0.2665], ["La", 0.3112, 0.3067, 0.7194], ["Y", 0.2684, 0.9306, 0.0533], ["O", 0.1681, 0.9141, 0.2259], ["O", 0.8288, 0.1041, 0.9968], ["O", 0.1867, 0.9991, 0.4812], ["O", 0.8216, 0.6388, 0.3013], ["O", 0.4511, 1.0, 0.349], ["La", 0.2967, 0.685, 0.8034], ["O", 0.9054, 0.9151, 0.7669], ["Y", 0.7875, 0.7802, 0.1692], ["Y", 0.0603, 0.1575, 0.5271], ["La", 0.6708, 0.3389, 0.7391], ["O", 0.3302, 0.0855, 0.1482], ["O", 0.665, 0.8841, 0.2902], ["Y", 0.9481, 0.7438, 0.692], ["O", 0.1526, 0.3117, 0.5753], ["La", 0.9425, 0.225, 0.8785], ["La", 0.8032, 0.5926, 0.4876], ["O", 0.9608, 0.6347, 0.8354], ["La", 0.0356, 0.4465, 0.7187], ["O", 0.3828, 0.231, 0.9013], ["O", 0.6673, 0.3951, 0.94], ["La", 0.4685, 0.4307, 0.9567], ["O", 0.3054, 0.7725, 0.4216], ["O", 0.8685, 0.4001, 0.8137], ["O", 0.5959, 0.6282, 0.4357], ["O", 0.0057, 0.1164, 0.701], ["Y", 0.7848, 0.0092, 0.3547], ["Y", 0.5321, 0.7574, 0.0094], ["O", 0.9307, 0.993, 0.4888], ["O", 0.4085, 0.8068, 0.1746], ["O", 0.3752, 0.1215, 0.6651], ["O", 0.363, 0.2119, 0.4025], ["O", 0.5432, 0.3836, 0.1339], ["Y", 0.058, 0.8861, 0.3929], ["O", 0.1298, 0.3142, 0.8515], ["Y", 0.9576, 0.2851, 0.2812], ["La", 0.7822, 0.5637, 0.9315], ["O", 0.6005, 0.9665, 0.778], ["O", 0.7787, 0.3741, 0.2569], ["O", 0.1149, 0.1847, 0.3435], ["O", 0.1395, 0.645, 0.1326], ["O", 0.6557, 0.6466, 0.0999], ["O", 0.4041, 0.7022, 0.644], ["O", 0.9058, 0.254, 0.4645], ["O", 0.9006, 0.6212, 0.079], ["La", 0.593, 0.7869, 0.6861], ["Y", 0.002, 0.5864, 0.2415], ["O", 0.4371, 0.9373, 0.9833], ["La", 0.7555, 0.9427, 0.9108], ["La", 0.6401, 0.5246, 0.248], ["La", 0.9752, 0.0272, 0.1231], ["O", 0.8453, 0.1344, 0.2434], ["La", 0.4927, 0.4922, 0.5397], ["O", 0.004, 0.2467, 0.094], ["O", 0.9883, 0.5925, 0.5811], ["O", 0.4169, 0.6266, 0.9489], ["Y", 0.3084, 0.8838, 0.5839], ["O", 0.7767, 0.7508, 0.6079], ["O", 0.6583, 0.891, 0.0669], ["Y", 0.5204, 0.9899, 0.1716], ["O", 0.6923, 0.0862, 0.5033], ["O", 0.2769, 0.3389, 0.2008], ["O", 0.4716, 0.4282, 0.7579], ["Y", 0.2138, 0.3457, 0.3898], ["O", 0.2097, 0.5345, 0.7179], ["O", 0.1288, 0.7991, 0.6439], ["La", 0.7184, 0.2486, 0.1069], ["O", 0.7737, 0.1704, 0.767], ["O", 0.3084, 0.9192, 0.7685], ["La", 0.1098, 0.9621, 0.7959], ["O", 0.66, 0.7233, 0.8656], ["O", 0.0494, 0.4369, 0.3303], ["Y", 0.4324, 0.0452, 0.8277], ["O", 0.0899, 0.7033, 0.3593], ["O", 0.5483, 0.397, 0.3674], ["Y", 0.4917, 0.1073, 0.5202], ["O", 0.1717, 0.8114, 0.9304]]}, "run_times": ["r²SCAN and HSE06 on the channel in our DFT code, 2 runs (3 to 12 atoms): 22 to 28 s each on 16 vCPUs (AMD EPYC, Intel Xeon).", "melt, quench and vibrations of the glass with PET-MAD, 6 runs (95 atoms): 1,310 to 1,797 s each on 4 vCPUs (AMD EPYC).", "r²SCAN relaxation of the glass in our DFT code, 6 runs (95 atoms): 314 to 618 s each on 16 vCPUs (AMD EPYC, Intel Xeon).", "levels of the glass in our DFT code, once with HSE06 and twice with dielectric-dependent PBE0, 6 runs (95 atoms): 247 to 301 s each on 16 vCPUs (AMD EPYC).", "melt and quench of the film with PET-MAD, 16 runs (117 atoms): 1,186 to 2,096 s each on 4 vCPUs (AMD EPYC).", "relaxation of the sheet on the film with PET-MAD and D3, 16 runs (153 atoms): 379 to 645 s each on 4 vCPUs (AMD EPYC).", "r²SCAN+rVV10 relaxation of the stack in our DFT code, 16 runs (153 atoms): 76 to 275 s each on 16 vCPUs (AMD EPYC, Intel Xeon)."]}